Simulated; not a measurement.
{"material": "amorphous Sb₄₃Te₅₇", "family": "infrared chalcogenide glasses", "design": {"base": "Te", "second": "Sb", "second_percent": 43, "third": null, "third_percent": 0, "fourth": null, "fourth_percent": 0}, "nominal_atomic_percent": {"Sb": 43.0, "Te": 57.0}, "method": "One cell of this glass, which learned potentials quenched from the melt and DFT then relaxed. One cell's values scatter about the glass's. The melts were cooled under a load, which was chosen to bring six trial glasses near their measured densities. So fast a quench leaves more disorder than a real glass has, and the composition may really crystallise or unmix. VASP then calculated the cells in r²SCAN+rVV10 at one k-point, without spin. A cell counts as relaxed if no force is over 0.15 eV/Å. A learned potential proposes how the ions follow a strain or a field, and directions in which it slides are pinned. That can leave one cell's modulus a fifth too high. The moduli are Voigt's averages, an upper bound. Neighbours are counted within 0.4 Å of the sum of their covalent radii but not across four-membered rings, and their means are over the atoms. The mean bond length averages each kind of bond's median. The formation energy is from the elements' crystals and molecules, whose runs had their own cutoff and k-meshes, with no correction. The electrons' responses are plain r²SCAN's. The spectrum is of independent electrons on a finer mesh, with the empty bands raised by HSE06's shift. Tauc's line is fitted where α is 100,000 to 400,000 per cm. The index is at 1550 nm, from that spectrum alone. The index leaves out the defects' absorption, below the Tauc gap or under 0.25 eV in r²SCAN. A nearly gapless cell's index can be a fifth from the others'.", "check_against_measurements": {"summary": "Against measurements on chalcogenide films and glasses, this method's mean error, and its root-mean-square error in a change, were: density 3% low and 4% (32 cases, and 1 with no value); Young's modulus 14% low and 20% (32 cases); index 7% high and 11% (18 cases); dielectric constant κ 4% high and 24% (8 cases, and 2 with no value); Tauc gap 22% low and 29% (27 cases). Over amorphous materials of all sorts, they were 1% high and 2% for 50 bond lengths, and 1% high and 13% for 53 coordination numbers. Between like materials the Tauc gap did no better than predicting no change. There were too few cases to judge dielectric constant κ. No formation energy or thermal conductivity was compared.", "properties": {"density": {"bar": "met", "least_change_taken_as_resolved": "10%"}, "Young's modulus": {"bar": "missed, with an error in a change of 20%, against a bar of 13% and 44% for predicting no change", "least_change_taken_as_resolved": "22%"}, "refractive index": {"bar": "missed, with an error in a change of 11%, against a bar of 3.5% and 22% for predicting no change", "least_change_taken_as_resolved": "13%"}, "mean bond length": {"bar": "missed, with an error in a change of 2.7% among films, against a bar of 2% and 22% for predicting no change", "least_change_taken_as_resolved": "4%"}, "mean coordination number": {"bar": "missed, with an error in a change of 13% (15% among films), against a bar of 10% and 69% for predicting no change", "least_change_taken_as_resolved": "17%"}}, "failed": {"Tauc gap, between like materials": "an error in a change of 29%, against a bar of 9% and 24% for predicting no change"}}, "atoms_in_the_cell": {"Sb": 44, "Te": 58}, "density_g_per_cm3": 5.906, "youngs_modulus_gpa": 23.113, "mean_coordination": 2.569, "mean_bond_length_angstrom": 2.881, "formation_energy_ev_per_atom": 0.012, "bulk_modulus_gpa": 19.615, "shear_modulus_gpa": 8.865, "failures": [], "structure_from_the_learned_potential": {"cubic_cell_side_angstrom": 15.071, "positions_angstrom": {"Sb": [[1.573, 7.613, 4.989], [14.766, 5.998, 13.258], [4.265, 8.812, 5.371], [6.809, 12.015, 5.998], [7.397, 14.933, 6.06], [13.552, 14.539, 2.909], [11.922, 6.34, 10.91], [6.871, 1.028, 10.522], [0.05, 8.983, 9.805], [14.01, 9.299, 1.706], [8.295, 3.477, 6.52], [11.282, 11.602, 4.383], [15.07, 15.034, 8.646], [6.691, 4.707, 12.804], [10.939, 8.532, 7.257], [2.867, 10.476, 7.291], [10.118, 9.764, 12.594], [10.904, 2.342, 1.811], [7.306, 1.039, 14.868], [14.286, 5.832, 7.271], [10.673, 13.475, 14.899], [0.507, 3.32, 3.944], [2.696, 4.917, 10.473], [5.881, 0.093, 3.28], [2.389, 8.607, 14.529], [2.554, 0.39, 13.634], [14.731, 6.202, 10.383], [6.013, 4.704, 4.812], [2.113, 4.315, 13.256], [4.075, 3.023, 1.718], [2.117, 11.74, 11.965], [12.608, 11.945, 8.568], [6.632, 8.877, 10.331], [1.383, 14.46, 2.384], [8.373, 5.428, 8.652], [8.026, 6.555, 3.749], [1.603, 2.703, 6.582], [10.665, 1.757, 8.787], [11.023, 13.226, 10.657], [0.554, 12.262, 0.659], [6.675, 8.026, 14.668], [10.583, 5.423, 14.335], [6.295, 11.182, 2.097], [6.332, 12.339, 12.811]], "Te": [[1.435, 14.856, 6.27], [11.952, 8.111, 14.301], [5.249, 8.553, 2.046], [3.584, 5.428, 3.113], [14.792, 8.995, 6.818], [8.766, 14.164, 2.087], [8.07, 5.661, 1.031], [5.461, 2.711, 8.293], [4.979, 9.554, 12.604], [8.826, 14.634, 8.624], [5.379, 2.18, 12.949], [8.072, 11.337, 10.696], [2.057, 5.806, 7.15], [12.375, 12.027, 1.57], [1.107, 1.663, 0.734], [10.367, 14.419, 4.388], [12.779, 3.995, 12.672], [0.362, 13.693, 13.133], [8.178, 8.022, 7.246], [11.202, 5.358, 8.333], [13.132, 1.956, 4.335], [9.758, 2.478, 14.194], [8.542, 10.841, 14.771], [12.12, 8.474, 3.718], [3.191, 11.343, 0.068], [4.698, 5.887, 14.412], [5.473, 5.538, 10.352], [12.62, 14.483, 7.144], [14.011, 12.541, 5.259], [2.975, 2.13, 9.986], [12.655, 0.621, 0.293], [0.204, 9.563, 12.974], [4.926, 0.128, 7.379], [8.486, 7.324, 11.883], [13.97, 5.586, 4.45], [4.58, 12.215, 4.235], [4.86, 14.355, 0.676], [12.327, 11.943, 12.8], [0.646, 10.794, 3.506], [10.109, 9.125, 1.66], [12.228, 4.805, 1.451], [2.895, 8.889, 9.606], [3.632, 1.589, 4.109], [5.178, 6.592, 6.89], [6.943, 2.683, 2.448], [8.928, 3.063, 10.72], [0.61, 12.288, 9.428], [14.277, 3.015, 8.04], [4.312, 13.825, 11.332], [8.484, 10.296, 3.772], [8.364, 14.505, 12.629], [10.007, 4.717, 4.642], [10.128, 11.339, 7.135], [12.304, 0.638, 10.918], [0.814, 2.047, 11.956], [5.247, 11.657, 8.359], [11.724, 9.218, 9.913], [0.909, 7.242, 1.533]]}}, "structure_relaxed_by_dft": {"cubic_cell_side_angstrom": 15.308, "positions_angstrom": {"Sb": [[1.642, 7.568, 5.255], [14.884, 5.904, 13.364], [4.201, 8.943, 5.625], [6.837, 12.164, 6.286], [7.472, 15.084, 6.334], [14.214, 15.04, 2.305], [11.985, 6.313, 10.951], [6.977, 1.05, 10.621], [15.168, 8.978, 9.911], [13.983, 9.713, 1.785], [8.149, 3.674, 6.509], [11.481, 12.036, 4.522], [0.023, 15.266, 8.812], [6.908, 4.868, 13.026], [11.249, 8.783, 7.305], [2.654, 10.694, 7.435], [10.176, 10.036, 12.834], [11.179, 2.36, 1.63], [7.529, 1.139, 15.021], [14.585, 5.645, 7.285], [10.829, 13.703, 14.995], [0.356, 3.462, 3.588], [2.812, 5.083, 10.79], [6.231, 0.29, 3.37], [2.282, 8.537, 14.974], [2.865, 0.194, 13.644], [14.814, 6.126, 10.467], [6.288, 5.226, 4.892], [2.061, 4.289, 13.513], [4.09, 3.127, 1.771], [2.269, 11.57, 11.946], [12.895, 12.128, 8.687], [6.502, 9.035, 10.731], [2.377, 14.619, 2.333], [8.586, 5.601, 8.669], [8.67, 6.838, 4.164], [1.484, 2.6, 6.251], [10.857, 1.561, 8.991], [11.289, 13.284, 10.843], [0.897, 12.501, 0.831], [6.864, 7.912, 0.116], [10.719, 5.64, 14.517], [6.292, 11.078, 2.32], [6.324, 12.581, 13.051]], "Te": [[1.475, 14.984, 6.433], [11.954, 8.318, 14.477], [5.456, 8.355, 2.591], [2.907, 5.443, 2.76], [15.009, 9.019, 6.98], [8.959, 14.52, 2.128], [8.519, 5.876, 1.235], [5.406, 2.821, 8.314], [4.917, 9.791, 12.934], [8.963, 14.743, 8.861], [5.59, 2.277, 13.111], [7.886, 11.568, 10.903], [2.12, 5.649, 7.251], [12.534, 12.676, 1.728], [1.366, 1.49, 0.898], [10.391, 14.684, 4.546], [12.87, 3.999, 12.754], [0.65, 13.719, 13.442], [8.49, 8.119, 7.142], [11.382, 5.376, 8.314], [13.242, 1.774, 4.001], [9.884, 2.477, 14.271], [8.714, 11.406, 14.953], [12.098, 8.52, 3.555], [3.297, 11.107, 0.505], [4.97, 5.865, 14.797], [5.565, 5.679, 10.653], [12.851, 14.706, 7.38], [14.263, 12.928, 5.165], [3.004, 2.373, 10.008], [12.901, 0.807, 15.254], [0.354, 9.605, 13.2], [4.99, 0.102, 7.653], [8.48, 7.622, 12.262], [14.049, 5.601, 4.491], [4.766, 12.364, 4.379], [4.906, 14.535, 0.974], [12.589, 12.121, 13.078], [0.477, 10.94, 3.703], [10.158, 9.651, 1.719], [12.407, 4.901, 1.339], [2.772, 9.137, 9.802], [3.956, 1.805, 4.283], [5.376, 6.823, 7.086], [7.098, 2.823, 2.348], [9.026, 3.073, 10.679], [0.675, 12.467, 9.571], [14.298, 2.812, 7.601], [4.247, 14.054, 11.425], [8.604, 10.723, 3.941], [8.405, 14.721, 12.679], [10.274, 4.601, 4.852], [10.369, 11.528, 7.277], [12.435, 0.526, 11.138], [0.981, 1.976, 12.273], [4.987, 12.075, 8.467], [11.851, 9.282, 10.057], [0.504, 7.55, 1.654]]}}, "run_times": ["melt and quench on a learned NEP in LAMMPS, and an anneal on PET-MAD-S 1.6, 6 runs (98 to 102 atoms): 1,034 to 1,215 s each on 4 vCPUs (AMD EPYC).", "r²SCAN+rVV10 relaxation in VASP, 6 runs (98 to 102 atoms): 799 to 2,122 s each on 16 vCPUs (AMD EPYC, Intel Xeon).", "r²SCAN response to a field in VASP (98 atoms): 10,219 s on 16 vCPUs (AMD EPYC).", "r²SCAN+rVV10 elastic constants in VASP, 6 runs (98 to 102 atoms): 957 to 1,372 s each on 16 vCPUs (AMD EPYC, Intel Xeon).", "HSE06 levels in VASP, 4 runs (98 to 102 atoms): 155 to 218 s each on 16 vCPUs (AMD EPYC, Intel Xeon).", "r²SCAN optical spectrum in VASP, 4 runs (98 to 102 atoms): 368 to 546 s each on 16 vCPUs (AMD EPYC, Intel Xeon).", "r²SCAN response to a field in VASP, with no result, 3 runs: 78 to 6,111 s each on 16 vCPUs (AMD EPYC, Intel Xeon)."]}